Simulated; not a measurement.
{"formula": "CsCaMn2Br8", "space_group": "P-3", "property": "orbital make-up of the electronic states", "method": {"name": "r²SCAN+U+rVV10 (U = 1.7 eV on Mn), with Löwdin's projections of the states", "program": "our DFT code", "known_error": "In our tests on eleven compounds of Cr to Ni, VASP's U, which acts on other orbitals than our DFT code's, gave the d states 1 to 9 points more of the valence edge, in one made the lowest empty state another band's, and moved the d states' centre up by up to 0.4 eV and the anion's p down by up to 0.6 in the five where those were compared, while another choice of orbitals often changes a share by 10 to 60% of itself."}, "notes": ["Our DFT code projects the states on free atoms' orbitals, made orthogonal by Löwdin's method, and our own script averages over energy, so counts and shares are approximate.", "A shell's centre is the mean energy of the middle 80% of its filled states, over all its element's atoms, and its marks are the means around their 10% and 90% points. Its count includes its share of the bonds, so a formally empty shell has one too.", "Energies are from the Fermi level, and states are counted down to −12 eV, or −17 for Cs 5p and Br 4p. A shell may have gaps between its marks, so its centre is a mean and needn't be a level. Weight in a distant band can pull a mark far out, and the centre too.", "The U lowers the filled states of the shell that it acts on and raises the empty ones, so these figures depend on its size.", "Densities of states are of both spins, and are converged to about 5%, except beside narrow peaks and in dips. Those at the Fermi level are averaged over about 0.1 eV, so beside a steep edge they take in its tail.", "The empty d shell of Cs isn't projected on, though those of Ca, Sr and Ba are. So the other atoms' figures take in part of that weight, and can read up to about a fifth higher than they would beside one of those three.", "The rest of the states lies in shells that aren't named, such as most elements' outer s, or in no orbital, as between the atoms. Most metals' empty p shells aren't projected on, so their neighbours' counts and shares take in part of that weight.", "The empty d shell of Ca is projected on for the shares, and not for the counts.", "The d shell of Ca is wide enough to take in part of the neighbours' states, so its weight at the Fermi level can be too high.", "These states are calculated without spin–orbit coupling, which would split Br 4p and Cs 5p.", "The remaining notes are on the crystal's structure and ground state.", "r²SCAN+U+rVV10 can choose the wrong magnetic order, or give one to a crystal that really has none."], "caution": "The crystal's structure or ground state is in some doubt; see the notes after the results.", "structure": {"cell": {"a": 6.817, "c": 9.78}, "sites": [["Cs", "1a", 0, 0, 0], ["Ca", "1b", 0, 0, 0.5], ["Mn", "2d", "1/3", "2/3", 0.2497], ["Br", "2d", "1/3", "2/3", -0.0005], ["Br", "6g", 0.0208, 0.3458, 0.6764]], "relaxed_in": "r²SCAN+U+rVV10 (U = 1.7 eV on Mn)", "starting_structure": "a calculated one from the Alexandria database"}, "values": {"filled_shells": {"Cs 5p": {"electrons_per_atom": 6.0, "centre_eV": -6.78, "lower_mark_eV": -6.8, "upper_mark_eV": -6.7}, "Mn 3d": {"electrons_per_atom": 5.2, "centre_eV": -3.08, "lower_mark_eV": -3.8, "upper_mark_eV": -0.7}, "Br 4p": {"electrons_per_atom": 5.6, "centre_eV": -1.59, "lower_mark_eV": -3.2, "upper_mark_eV": -0.5}}, "states_at_the_fermi_level_per_eV_per_atom": 0.78, "mean_states_per_eV_per_atom_in_ranges_from_the_fermi_level": {"−1.5 to 0 eV": 1.43, "−0.3 to 0 eV": 0.81, "0 to 0.3 eV": 0.27, "0 to 1.5 eV": 0.054}, "shares_at_the_fermi_level_percent": {"Br 4p": 84, "Mn 3d": 14, "Ca 3d": 1, "the rest": 1}, "states_at_the_fermi_level_per_eV_per_atom_of_its_element": {"Ca 3d": 0.065, "Mn 3d": 0.68, "Br 4p": 0.98}}, "ground_state": {"method": "r²SCAN+U+rVV10", "program": "our DFT code", "energy_above_hull_meV_per_atom": 106, "magnetic_order": "ferromagnetic"}, "notes_on_the_results": {"notes": ["Within 1.5 eV of the Fermi level the density of states, per eV and atom and averaged over about 0.1 eV, is highest (2.30) at −0.85 eV. It stays above half of that from −1.93 to −0.58 eV, which reaches beyond those 1.5 eV. Within 1.5 eV of the Fermi level it is lowest (0.000) at the upper end of that range.", "The remaining notes are on the crystal's structure and ground state.", "The electrons with a U may settle in several states, and this is the lowest that a search found in this cell.", "The ground state's Fermi level lies about 0.2 eV below a gap of about 4.0 eV, with 1 hole between them for every 12 atoms.", "The crystal comes out as a metal with its U, which suits insulators: a U favours moments, and an order of charges or orbitals that would open a gap can be missed."]}, "run_times": {"this_property": ["Our DFT code, r²SCAN+U+rVV10 single point with density of states, 2 runs (12 atoms, 144 k-points, 847-point k-mesh for the density of states, spin-polarised): 2.2 to 3.1 min each on 16 vCPUs (Intel Xeon).", "Of these, the runs added for the analysis of the shells (methods run: r²SCAN+U+rVV10) used 50 vCPU-minutes.", "Of these, the runs added for the analysis of the Fermi level (methods run: r²SCAN+U+rVV10) used 35 vCPU-minutes.", "A calculation may also rest on runs that weren't added for it."]}}